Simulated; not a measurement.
{"formula": "Mo4O11", "space_group": "P1", "property": "orbital make-up of the electronic states", "method": {"name": "r²SCAN+U (U = 2.7 eV on Mo), with Löwdin's projections of the states", "program": "our DFT code", "known_error": "In our tests on eleven compounds of Cr to Ni, VASP's U, which acts on other orbitals than our DFT code's, gave the d states 1 to 9 points more of the valence edge, in one made the lowest empty state another band's, and moved the d states' centre up by up to 0.4 eV and the anion's p down by up to 0.6 in the five where those were compared, while another choice of orbitals often changes a share by 10 to 60% of itself."}, "notes": ["Our DFT code projects the states on free atoms' orbitals, made orthogonal by Löwdin's method, and our own script averages over energy, so counts and shares are approximate.", "A shell's centre is the mean energy of the middle 80% of its filled states, over all its element's atoms, and its marks are the means around their 10% and 90% points. Its count includes its share of the bonds, so a formally empty shell has one too.", "What a shell has below the lowest energy that is counted, as in the 2s bands of N, O and F, is left out, so its count can be short.", "Energies are from the valence-band top, and states are counted down to −12 eV. A shell may have gaps between its marks, so its centre is a mean and needn't be a level. Weight in a distant band can pull a mark far out, and the centre too.", "The U lowers the filled states of the shell that it acts on and raises the empty ones, so these figures depend on its size.", "The shares of the highest filled and the lowest empty state are means over any states that are degenerate with them. Those within 0.3 eV can differ, since a flatter band nearby can outweigh that state.", "The rest of the states lies in shells that aren't named, such as most elements' outer s, or in no orbital, as between the atoms. Most metals' empty p shells aren't projected on, so their neighbours' counts and shares take in part of that weight.", "The remaining notes are on the crystal's structure and ground state.", "The gap in r²SCAN+U may be too narrow, but a U on Mo or W can also open a gap in a crystal that is really a metal.", "r²SCAN+U can choose the wrong magnetic order, or give one to a crystal that really has none.", "With a U, an order of the d orbitals can distort a crystal far more than it really does."], "caution": "The crystal's structure or ground state is in some doubt; see the notes after the results.", "values": {"filled_shells": {"Mo 4d": {"electrons_per_atom": 3.4, "centre_eV": -5.66, "lower_mark_eV": -7.5, "upper_mark_eV": -2.0}, "O 2p": {"electrons_per_atom": 4.7, "centre_eV": -4.42, "lower_mark_eV": -7.0, "upper_mark_eV": -2.5}}, "shares_within_0.3_eV_of_the_valence_band_top_percent": {"Mo 4d": 66, "O 2p": 32, "the rest": 2}, "shares_within_0.3_eV_of_the_conduction_band_bottom_percent": {"Mo 4d": 76, "O 2p": 21, "the rest": 3}, "shares_of_the_highest_filled_state_percent": {"Mo 4d": 60, "O 2p": 37, "the rest": 3}, "shares_of_the_lowest_empty_state_percent": {"Mo 4d": 69, "O 2p": 28, "the rest": 4}}, "structure": {"cell": {"a": 5.533, "b": 6.814, "c": 12.38, "alpha": 86.45, "beta": 89.72, "gamma": 89.97}, "sites": [["Mo", "1a", 0, 0, 0], ["Mo", "1a", 0.0015, 0.314, 0.239], ["Mo", "1a", 0.0042, 0.6648, 0.7669], ["Mo", "1a", 0.0079, 0.3344, 0.5328], ["Mo", "1a", 0.5015, 0.3453, 0.8849], ["Mo", "1a", 0.5056, 0.6614, 0.1246], ["Mo", "1a", 0.5082, 0.0005, 0.657], ["Mo", "1a", 0.5137, 0.6814, 0.4186], ["O", "1a", 0.0014, 0.8345, 0.8954], ["O", "1a", 0.0065, 0.1137, 0.1556], ["O", "1a", 0.0081, 0.2265, 0.3775], ["O", "1a", 0.009, 0.4999, 0.6365], ["O", "1a", 0.245, 0.1522, 0.9591], ["O", "1a", 0.249, 0.1804, 0.5743], ["O", "1a", 0.2538, 0.4628, 0.2081], ["O", "1a", 0.2574, 0.4891, 0.8332], ["O", "1a", 0.2631, 0.8107, 0.0831], ["O", "1a", 0.2643, 0.5296, 0.4487], ["O", "1a", 0.269, 0.8431, 0.7014], ["O", "1a", 0.5054, 0.769, 0.2799], ["O", "1a", 0.5059, 0.8801, 0.5032], ["O", "1a", 0.5086, 0.1673, 0.7634], ["O", "1a", 0.5118, 0.496, 0.0195], ["O", "1a", 0.7386, 0.4525, 0.2123], ["O", "1a", 0.7522, 0.152, 0.9613], ["O", "1a", 0.7528, 0.4917, 0.8297], ["O", "1a", 0.753, 0.8469, 0.6974], ["O", "1a", 0.7544, 0.1906, 0.5715], ["O", "1a", 0.7588, 0.8066, 0.0875], ["O", "1a", 0.7783, 0.5447, 0.4451]], "relaxed_in": "r²SCAN+U (U = 2.7 eV on Mo)", "starting_structure": "a calculated one from the Open Quantum Materials Database"}, "ground_state": {"method": "r²SCAN+U", "program": "our DFT code", "energy_above_hull_meV_per_atom": 4, "magnetic_order": "antiferromagnetic"}, "notes_on_the_results": {"notes": ["The remaining notes are on the crystal's structure and ground state.", "The crystal's relaxation began in space group P2_1 with 30 atoms in the primitive cell, and didn't keep that symmetry.", "The electrons with a U may settle in several states, and this is the lowest that a search found in this cell."]}, "run_times": {"this_property": ["Our DFT code, r²SCAN+U single point with density of states (60 atoms, 48 k-points, 245-point k-mesh for the density of states, spin-polarised): 53 min on 16 vCPUs (Intel Xeon)."]}}